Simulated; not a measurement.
{"formula": "C18H18CoN4O6", "space_group": "P-1", "property": "magnetic ground state among collinear orders", "method": {"name": "r²SCAN+rVV10", "program": "dft", "known_error": "On insulators without a U in our tests, it told rightly whether a magnet has a net moment or is an antiferromagnet in 124 of 135, missed measured ordered moments by 0.4 μB on average, and gave an order to 9 of 22 that really have none. Its competing phases and elements may have used any of our builds. Put on one zero, their energies agreed within 0.13 meV per atom in nine of ten, but about one magnetic run in fifty ended in another state."}, "notes": ["The moments are spins alone, and a site's is that within a sphere whose radius is about 0.4 of its atom's shortest bond.", "A label such as O2 counts that element's sites, in the structure's order.", "Without a U, the gap in r²SCAN+rVV10 of a compound with moments on an open d shell can be several times too narrow."], "caution": "Some of these results are doubtful; see the notes after them.", "values": {"magnetic_order": "ferromagnetic", "kind_of_order_is_decided_in_this_method": false, "net_moment_μB_per_formula_unit": 3.0, "magnetisation_T": 0.08, "site_moments_μB": {"Co": 2.59, "O2": 0.03}, "list_of_orders": [{"order": "spins opposed in all of the Co–Co pairs at 6.92 Å, all at 8.49 Å and none at 8.67 Å", "energy_meV_per_magnetic_atom": -0.1}, {"order": "spins opposed in all of the Co–Co pairs at 6.92 Å, all at 8.49 Å and all at 8.67 Å", "energy_meV_per_magnetic_atom": -0.1}, {"order": "spins opposed in none of the Co–Co pairs at 6.92 Å, none at 8.49 Å and all at 8.67 Å", "energy_meV_per_magnetic_atom": 0.0}, {"order": "parallel spins", "energy_meV_per_magnetic_atom": 0}]}, "structure": {"cell": {"a": 6.924, "b": 8.491, "c": 8.762, "alpha": 100.28, "beta": 114.08, "gamma": 102.63}, "sites": [["N", "2i", 0.1316, 0.9855, 0.2565], ["N", "2i", 0.2677, 0.0646, 0.5462], ["H", "2i", 0.073, 0.6468, 0.0837], ["H", "2i", 0.1727, 0.4465, 0.2542], ["H", "2i", 0.1775, 0.2336, 0.3963], ["H", "2i", 0.2839, 0.9818, 0.9103], ["H", "2i", 0.3189, 0.1364, 0.6712], ["H", "2i", 0.3195, 0.8428, 1.0048], ["H", "2i", 0.3297, 0.5375, 0.5772], ["H", "2i", 0.3889, 0.8287, 0.7381], ["H", "2i", 0.405, 0.5452, 0.1263], ["Co", "1a", 0, 0, 0], ["C", "2i", 0.1399, 0.6853, 0.2249], ["C", "2i", 0.1712, 0.8492, 0.3156], ["C", "2i", 0.1908, 0.1096, 0.3979], ["C", "2i", 0.1959, 0.5747, 0.3218], ["C", "2i", 0.2579, 0.8981, 0.4992], ["C", "2i", 0.2842, 0.6261, 0.5049], ["C", "2i", 0.3176, 0.7888, 0.597], ["C", "2i", 0.3515, 0.2809, 1.0027], ["C", "2i", 0.4417, 0.4658, 0.0373], ["O", "2i", 0.2035, 0.8824, 0.9305], ["O", "2i", 0.233, 0.2349, 0.0743], ["O", "2i", 0.3966, 0.1801, 0.9057]], "relaxed_in": "r²SCAN+rVV10", "starting_structure": "a measured one from the Crystallography Open Database"}, "ground_state": {"method": "r²SCAN+rVV10", "program": "dft", "energy_above_hull_meV_per_atom": 161}, "notes_on_the_results": {"notes": ["By their coarse meshes of k-points, the list's energies can be several meV off.", "The lowest orders that were compared lie within 1 meV per magnetic atom of each other, so in this method the crystal would order only below about 10 K, if at all, unless other pairs of spins couple more strongly.", "The magnetic order is undecided, since the lowest states are too close to rank with confidence. One of them has opposed spins and no net moment, and the values are for another.", "No state is clearly lower than this one, of those found from nine collinear starts. The list's distances and energies, per Co, are from rougher runs with fewer k-points, on the structure relaxed from parallel spins. With the full k-points, and relaxed only where that promised a gain, the best other state lies 0.1 meV per Co lower. That is so slight that parallel spins are shown by convention. In the rougher runs, an opposed order at +0.1 meV per Co has a gap in r²SCAN+rVV10 that is 0.10 eV wider than parallel spins'. The list leaves out further states, from +0.1 up.", "Other spin states of Co were relaxed from the one that is given, of a net 3 μB per Co, with any net moment held. They kept its symmetry, so another distortion could lower them. The state of 1 μB lies 109 meV per Co higher."]}}